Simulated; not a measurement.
{"formula": "Fr6Cl5", "space_group": "C2/m", "property": "electric field gradients and quadrupole couplings", "method": {"name": "r²SCAN+rVV10", "program": "dft", "known_error": "In our tests on 74 crystals, none a known magnet or with a U, 83 quadrupole couplings lay typically 10% from the measured ones, but small ones can be far off, and in four salts with nearly degenerate d orbitals Fe's Mössbauer splittings were mostly 1.6 to 3 times too large."}, "notes": ["The gradients are for atoms at rest. Vzz is the tensor's principal value of largest size. A coupling is the size of eQVzz/h, for the isotope's tabulated quadrupole moment Q (Stone, IAEA, INDC(NDS)-0833, 2021). A site's number counts its element's sites in the structure's order.", "We haven't compared a gradient at Fr1 and Fr2 with measurement, so the known error doesn't cover it.", "The gradients are those of the magnetic state, whose order, uneven filling of the orbitals or slight distortion can give a site a gradient or an asymmetry that the structure's symmetry forbids. Where it makes a site's atoms differ, the largest is given. An NQR line leaves out the hyperfine field of that order, which would split it.", "The values leave out spin–orbit coupling.", "The remaining notes are on the crystal's structure and ground state.", "Nearly all the compounds of Fr from which the hull is built are copies of like elements' compounds, so a missing competing phase is likelier than usual.", "Without a U, r²SCAN+rVV10 can turn an insulating oxide or halide with moments into a metal.", "r²SCAN+rVV10 can give a metal moments that are too large, or that the real one lacks, and can choose the wrong order."], "caution": "Some of these results are doubtful; see the notes after them.", "values": {"sites": {"Fr1": {"Vzz_1e21_V_per_m2": 8.39, "asymmetry": 0.06}, "Fr2": {"Vzz_1e21_V_per_m2": 8.43, "asymmetry": 0.02}, "Cl1": {"Vzz_1e21_V_per_m2": -0.14, "asymmetry": 0.53, "Vzz_axis": "at 89° to its shortest bond (to Fr)", "isotope": "35Cl", "quadrupole_coupling_size_MHz": 0.279, "highest_NQR_line_MHz": 0.146}, "Cl2": {"Vzz_1e21_V_per_m2": -0.09, "asymmetry": 0.89, "Vzz_axis": "at 63° to its shortest bond (to Fr)", "isotope": "35Cl", "quadrupole_coupling_size_MHz": 0.176, "highest_NQR_line_MHz": 0.099}, "Cl3": {"Vzz_1e21_V_per_m2": 0.13, "asymmetry": 0.05, "Vzz_axis": "at 54° to its shortest bond (to Fr)", "isotope": "35Cl", "quadrupole_coupling_size_MHz": 0.247, "highest_NQR_line_MHz": 0.124}}}, "structure": {"cell": {"a": 8.698, "b": 15.055, "c": 8.691, "beta": 109.46}, "sites": [["Fr", "4i", 0.248, 0, 0.7515], ["Fr", "8j", 0.2483, 0.1679, 0.2488], ["Cl", "2a", 0, 0, 0], ["Cl", "4g", 0, 0.3337, 0], ["Cl", "4h", 0, 0.1667, 0.5]], "relaxed_in": "r²SCAN+rVV10", "starting_structure": "a guess, made by putting other elements into another crystal's structure, with its cell estimated from like compounds, by learned potentials and a fit to DFT's volumes"}, "ground_state": {"method": "r²SCAN+rVV10", "program": "dft", "energy_above_hull_meV_per_atom": 63, "magnetic_order": "ferromagnetic", "kind_of_order_is_decided_in_this_method": false}, "notes_on_the_results": {"notes": ["By Löwdin's projections, Cl1's p orbital along the axis of Vzz holds 1.94 electrons, and the two across it 1.94 each on average; Cl2's p orbital along the axis of Vzz holds 1.94 electrons, and the two across it 1.94 each on average; Cl3's p orbital along the axis of Vzz holds 1.94 electrons, and the two across it 1.94 each on average. These counts move charge from anions to cations, so they compare only between sites with like neighbours, and to about 0.03 electron. In our tests an imbalance of under 0.2 electron followed the gradient poorly.", "At Fr1 and Fr2, a coarser mesh of k-points may change the gradient by up to a quarter, or by 0.04 × 10²¹ V/m² where it is small.", "Where the asymmetry is near 1, Vzz's sign and axis say little.", "The remaining notes are on the crystal's structure and ground state.", "The magnetic order is undecided, since a rougher run with opposed spins, which are slight within the atomic spheres, ended near or below parallel spins and wasn't followed up."]}, "run_times": {"this_property": ["r²SCAN+rVV10 single point with electric field gradients, 2 runs (11 atoms, spin-polarised): 83 s (192 k-points) and 2.5 min (360 k-points) on 16 vCPUs (Intel Xeon).", "r²SCAN+rVV10 single point (11 atoms, 192 k-points, spin-polarised): 1.9 min on 16 vCPUs (Intel Xeon).", "Together these used 92 vCPU-minutes."]}}